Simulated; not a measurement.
{"formula": "C3S8", "space_group": "P-1", "property": "spin–orbit splittings at the band edges", "method": {"name": "r²SCAN with spin–orbit coupling", "program": "dft", "known_error": "In our tests on 11 semiconductors with no atom heavier than tellurium, r²SCAN's split-off energies were typically 5% under the measured ones (in Carrier and Wei, arXiv:cond-mat/0403409), while its gaps are usually too narrow, and its spin splittings have had only one test against measurement (Sakano et al., arXiv:1205.3005)."}, "notes": ["The bands, and so the gap, were made self-consistent with spin–orbit coupling, with no atom moved.", "The crystal has an inversion, which with time reversal keeps every level twofold, so no band's spins are split.", "Coordinates of k are in the reciprocal axes of the conventional cell."], "caution": "The crystal's structure or ground state is in some doubt; see the notes after the results.", "values": {"r²SCAN_gap_without_the_coupling_eV": 1.54, "r²SCAN_gap_with_the_coupling_eV": 1.54, "valence_top_at": "zone-boundary point k = (0.5, 0, −0.5)", "conduction_bottom_at": "near k = (0.02, −0.4, 0.56)", "valence_spin_splitting_meV": 0, "valence_spin_splitting_coefficient_α_eV_Å": 0, "conduction_spin_splitting_meV": 0, "conduction_spin_splitting_coefficient_α_eV_Å": 0}, "structure": {"cell": {"a": 4.321, "b": 9.102, "c": 11.715, "alpha": 101.72, "beta": 96.02, "gamma": 92.89}, "sites": [["C", "2i", 0.1416, 0.4694, 0.3116], ["C", "2i", 0.1775, 0.2923, 0.6795], ["C", "2i", 0.2125, 0.3624, 0.7952], ["S", "2i", 0.0265, 0.528, 0.8289], ["S", "2i", 0.0526, 0.6219, 0.4148], ["S", "2i", 0.108, 0.9545, 0.663], ["S", "2i", 0.1829, 0.1204, 0.9366], ["S", "2i", 0.3366, 0.9405, 0.8245], ["S", "2i", 0.3532, 0.13, 0.6163], ["S", "2i", 0.3628, 0.338, 0.3442], ["S", "2i", 0.4363, 0.3062, 0.9108]], "relaxed_in": "r²SCAN+rVV10", "starting_structure": "a measured one from the Crystallography Open Database"}, "ground_state": {"method": "r²SCAN+rVV10", "program": "dft", "energy_above_hull_meV_per_atom": 226, "magnetic_order": "none"}, "notes_on_the_results": {"notes": ["Without the coupling, neither edge is a threefold level that lies clear of the other bands, so no split-off energy is given.", "The remaining notes are on the crystal's structure and ground state.", "In our tests on crystals of molecules, so narrow a gap in r²SCAN+rVV10 was typically 25 to 40% narrower than HSE06's, which may itself be too narrow."]}, "run_times": {"this_property": ["r²SCAN single point, 2 runs (22 atoms): 21 s (24 k-points) and 23 s (96 k-points) on 4 vCPUs.", "r²SCAN single point with band energies, 3 runs (22 atoms, 24 k-points): from 17 s (bands at 30 k-points) to 48 s (bands at 123 k-points) on 4 vCPUs, summing to 1.8 min.", "r²SCAN+SOC single point with band energies (22 atoms, 24 k-points, with a search for the band edges over many further k-points): 22 s on 16 vCPUs (AMD EPYC).", "Together these used 16 vCPU-minutes."]}}